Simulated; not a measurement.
{"material": "amorphous La₀.₇Ca₀.₃O₁.₃₅ on 4H-SiC", "family": "amorphous insulators on GaN and silicon carbide", "design": {"channel": "4H-SiC", "host": "La", "guest": "Ca", "share": 0.3, "nitrogen": 0}, "what": "band alignment of amorphous La₀.₇Ca₀.₃O₁.₃₅ on 4H-SiC(0001)", "method": "The line-up is the mean of 10 stacks in r²SCAN, and the insulator's edges are the median of 6 vibrating cells in dielectric-dependent PBE0. All were quenched with the learned potential PET-MAD. The channel's edges are HSE06's, with spin–orbit coupling. The code is our DFT code, but for the channel's lattice and spin–orbit shift and the permittivity, which are VASP's. The interfaces are abrupt, with no interlayer. A stack has a gap if r²SCAN gives it over 0.3 eV at its one k-point. The others are averaged in, and the barriers are unsound if they are the majority. The optical permittivity is from r²SCAN in VASP.", "check_against_measurements": {"summary": "Barriers for holes were compared with 18 photoemission values from three groups, mostly of simple oxides on GaN. A change of insulator within one group's values was 0.63 eV off, against 1.03 eV for predicting no change, but among the metal oxides alone it was hardly better than predicting no change. Barriers for electrons failed the same check (1.6 eV off, no better than no change), and oxynitrides, the interface's own dipole and the other properties are unchecked.", "properties": {"barrier for holes": {"bar": "missed, with an error in a change of 0.63 eV, where 0.5 was allowed and predicting no change gives 1.03", "least_change_taken_as_resolved": "0.65 eV"}}, "failed": {"barrier for electrons": "an error in a change of 1.63 eV, against a bar of 0.50 and 1.60 for predicting no change"}}, "known_limit": "Against 12 measured cases on GaN and SiC, ten of this method's conduction edges were within about 0.8 eV, as often high as low. MgO's was about 3 eV too low, and that of an oxide of Al and Ti 1.5 eV too high. So a change in the barrier for electrons between insulators was no better than predicting none.", "caveats": ["By our own rule, a cell is partly crystallised if its cations' strongest Bragg peak is over half a perfect crystal's. Glassy ones have 0.15 to 0.4 of it, and some lie between.", "The hybrid's gaps of these glasses can miss those of real films by about 2 eV either way. Silica's is 9.9 eV against a measured 8.9 (Afanas'ev and Stesmans, 2000), and MgO's barriers on GaN are 2.3 eV for holes and 0.1 for electrons, against a measured 1.2 and 2.8 (Supardan and colleagues, 2019)."], "percent_of_stacks_with_a_gap": 100.0, "channel_gap_ev": 3.137, "values": {"electron_barrier_ev": -0.175, "hole_barrier_ev": 1.976, "insulator_gap_ev": 4.938, "density_g_cm3": 5.06, "optical_permittivity": 3.83}, "standard_errors_of_sampling": {"electron_barrier_ev": 0.193, "hole_barrier_ev": 0.165, "insulator_gap_ev": 0.11, "density_g_cm3": 0.063, "optical_permittivity": 0.035}, "partly_crystallised_but_counted_with_the_rest": {"stacks": "2 of 10", "cells_of_the_glass": "0 of 6"}, "definitions": "The barrier for holes is the channel's valence edge less the insulator's, and that for electrons is the insulator's conduction edge less the channel's. By our own rule, the glass's valence edge passes over one filled level for every 20 anions, which in oxides usually puts it 0.2 to 0.7 eV under the highest, and with nitrogen can put it further. Its conduction edge passes over up to as many empty levels that are spread over fewer than ten atoms.", "run_times": ["r²SCAN and HSE06 on the channel's crystal in our DFT code (8 atoms): 8 s on 16 vCPUs (Intel Xeon).", "melt, quench and vibrations of the glass with PET-MAD, 6 runs (94 atoms): 1,163 to 2,725 s each on 4 vCPUs (AMD EPYC, Intel Xeon).", "r²SCAN relaxation of the glass in our DFT code, 6 runs (94 atoms): 136 to 873 s each on 16 vCPUs (AMD EPYC, Intel Xeon).", "levels of the glass in our DFT code, once with HSE06 and twice with dielectric-dependent PBE0, 6 runs (94 atoms): 455 to 808 s each on 16 vCPUs (AMD EPYC, Intel Xeon).", "melt and quench of the insulator on the channel with PET-MAD, 10 runs (267 atoms): 797 to 1,412 s each on 16 vCPUs (AMD EPYC, Intel Xeon).", "r²SCAN relaxation of the stack in our DFT code, 10 runs (363 atoms): 233 to 572 s each on 16 vCPUs (AMD EPYC, Intel Xeon)."]}